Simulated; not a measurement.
{"formula": "Ir3ZnB2", "space_group": "Pmma", "property": "orbital make-up of the electronic states", "method": {"name": "r²SCAN, with Löwdin's projections of the states", "program": "our DFT code", "known_error": "In our tests on 61 crystals, our DFT code and VASP agreed within 0.05 eV on a centre and 1 point on a share nine times in ten, but another choice of orbitals often changes a share by 10 to 60% of itself, and typically moves a centre by 0.1 eV, or by 0.3 for an early metal's d and 0.7 for a metal's p."}, "notes": ["Our DFT code projects the states on free atoms' orbitals, made orthogonal by Löwdin's method, and our own script averages over energy, so counts and shares are approximate.", "A shell's centre is the mean energy of the middle 80% of its filled states, over all its element's atoms, and its marks are the means around their 10% and 90% points. Its count includes its share of the bonds, so a formally empty shell has one too.", "In our tests against measurement (in arXiv:1505.05245 and arXiv:2007.11150), r²SCAN put the d states of Zn and Cd 1.6 to 3.2 eV too high.", "Energies are from the Fermi level, and states are counted down to −12 eV, or −17 for Zn 3d and B 2p. A shell may have gaps between its marks, so its centre is a mean and needn't be a level. Weight in a distant band can pull a mark far out, and the centre too.", "Densities of states are of both spins, and are converged to about 5%, except beside narrow peaks and in dips. Those at the Fermi level are averaged over about 0.1 eV, so beside a steep edge they take in its tail.", "The rest of the states lies in shells that aren't named, such as most elements' outer s, or in no orbital, as between the atoms. Most metals' empty p shells aren't projected on, so their neighbours' counts and shares take in part of that weight.", "These states are calculated without spin–orbit coupling, which would split Ir 5d."], "values": {"filled_shells": {"Ir 5d": {"electrons_per_atom": 7.9, "centre_eV": -3.9, "lower_mark_eV": -7.5, "upper_mark_eV": -1.1}, "Zn 3d": {"electrons_per_atom": 10.0, "centre_eV": -7.46, "lower_mark_eV": -7.9, "upper_mark_eV": -6.5}, "B 2p": {"electrons_per_atom": 2.5, "centre_eV": -5.58, "lower_mark_eV": -8.7, "upper_mark_eV": -2.3}}, "states_at_the_fermi_level_per_eV_per_atom": 0.29, "mean_states_per_eV_per_atom_in_ranges_from_the_fermi_level": {"−1.5 to 0 eV": 0.44, "−0.3 to 0 eV": 0.33, "0 to 0.3 eV": 0.29, "0 to 1.5 eV": 0.35}, "shares_at_the_fermi_level_percent": {"Ir 5d": 73, "B 2p": 11, "Zn 3d": 1, "the rest": 16}, "states_at_the_fermi_level_per_eV_per_atom_of_its_element": {"Ir 5d": 0.42, "Zn 3d": 0.014, "B 2p": 0.092}}, "structure": {"cell": {"a": 5.633, "b": 2.882, "c": 8.729}, "sites": [["Ir", "2a", 0, 0, 0], ["Ir", "4j", 0.0014, 0.5, 0.2874], ["Zn", "2e", 0.25, 0, 0.4937], ["B", "2e", 0.25, 0, 0.7893], ["B", "2f", 0.25, 0.5, 0.1095]], "relaxed_in": "r²SCAN", "starting_structure": "a calculated one from the Alexandria database"}, "ground_state": {"method": "r²SCAN", "program": "our DFT code", "energy_above_hull_meV_per_atom": 17, "magnetic_order": "none"}, "notes_on_the_results": {"notes": ["Within 1.5 eV of the Fermi level the density of states, per eV and atom and averaged over about 0.1 eV, is highest (0.70) at the lower end of that range. Within 1.5 eV of the Fermi level it is lowest (0.28) at +0.80 eV."]}, "run_times": {"this_property": ["Our DFT code, r²SCAN single point with density of states (12 atoms, 336 k-points, 2,208-point k-mesh for the density of states): 26 s on 16 vCPUs (AMD EPYC)."]}}